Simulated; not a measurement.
{"formula": "Ti8V2Fe", "space_group": "C2/m", "property": "electric field gradients and quadrupole couplings", "method": {"name": "r²SCAN", "program": "dft", "known_error": "In our tests on 74 crystals, none a known magnet or with a U, 83 quadrupole couplings lay typically 10% from the measured ones, but small ones can be far off, and in four salts with nearly degenerate d orbitals Fe's Mössbauer splittings were mostly 1.6 to 3 times too large."}, "notes": ["The gradients are for atoms at rest. Vzz is the tensor's principal value of largest size. A coupling is the size of eQVzz/h, for the isotope's tabulated quadrupole moment Q (Stone, IAEA, INDC(NDS)-0833, 2021). A site's number counts its element's sites in the structure's order.", "The gradients are those of the magnetic state, whose order, uneven filling of the orbitals or slight distortion can give a site a gradient or an asymmetry that the structure's symmetry forbids. Where it makes a site's atoms differ, the largest is given. An NQR line leaves out the hyperfine field of that order, which would split it.", "The remaining notes are on the crystal's structure and ground state.", "r²SCAN puts the magnetic metals Cr, Fe and Co too low in energy beside many of their compounds, so one that has been made can seem unstable, most of all where that element is among its competing phases.", "r²SCAN can give a metal moments that are too large, or that the real one lacks, and can choose the wrong order."], "caution": "Some of these results are doubtful; see the notes after them.", "values": {"sites": {"Ti1": {"Vzz_1e21_V_per_m2": -1.72, "asymmetry": 0.49, "isotope": "49Ti", "quadrupole_coupling_size_MHz": 10.3, "highest_NQR_line_MHz": 2.14}, "Ti2": {"Vzz_1e21_V_per_m2": -1.39, "asymmetry": 0.09, "isotope": "49Ti", "quadrupole_coupling_size_MHz": 8.31, "highest_NQR_line_MHz": 1.78}, "Ti3": {"Vzz_1e21_V_per_m2": -0.71, "asymmetry": 0.33, "isotope": "49Ti", "quadrupole_coupling_size_MHz": 4.25, "highest_NQR_line_MHz": 0.9}, "Ti4": {"Vzz_1e21_V_per_m2": 1.42, "asymmetry": 0.91, "isotope": "49Ti", "quadrupole_coupling_size_MHz": 8.51, "highest_NQR_line_MHz": 1.66}, "V": {"Vzz_1e21_V_per_m2": 1.79, "asymmetry": 0.4, "Vzz_axis": "along c (towards a neighbouring Ti)", "isotope": "51V", "quadrupole_coupling_size_MHz": 2.26, "highest_NQR_line_MHz": 0.475}, "Fe": {"Vzz_1e21_V_per_m2": -3.87, "asymmetry": 0.65}}}, "structure": {"cell": {"a": 14.409, "b": 4.404, "c": 5.921, "beta": 106.73}, "sites": [["Ti", "4i", 0.1047, 0, 0.4163], ["Ti", "4i", 0.1517, 0, 0.9102], ["Ti", "4i", 0.3244, 0, 0.7954], ["Ti", "4i", 0.4796, 0, 0.241], ["V", "4i", 0.2978, 0, 0.3363], ["Fe", "2a", 0, 0, 0]], "relaxed_in": "r²SCAN", "starting_structure": "a calculated one from the Alexandria database"}, "ground_state": {"method": "r²SCAN", "program": "dft", "energy_above_hull_meV_per_atom": 80, "magnetic_order": "ferrimagnetic"}, "notes_on_the_results": {"notes": ["By Löwdin's projections, V's d orbitals hold 3.95 electrons, and dxy + dx²−y² − (dxz + dyz)/2 − dz² is +0.01, with z along the axis of Vzz. These counts move charge from anions to cations, so they compare only between sites with like neighbours, and to about 0.03 electron. A positive imbalance makes Vzz more positive, but uneven p orbitals, which aren't counted, often outweigh it.", "At Ti1, Ti2, Ti3, Ti4 and Fe, a coarser mesh of k-points may change the gradient by up to a quarter, or by 0.04 × 10²¹ V/m² where it is small.", "Where the asymmetry is near 1, Vzz's sign and axis say little."]}, "run_times": {"this_property": ["r²SCAN single point with electric field gradients, 2 runs (11 atoms, spin-polarised): 47 s (576 k-points) and 2.6 min (1,125 k-points) on 16 vCPUs.", "r²SCAN single point (11 atoms, 576 k-points, spin-polarised): 1.7 min on 16 vCPUs (Intel Xeon).", "Together these used 82 vCPU-minutes."]}}